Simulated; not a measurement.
{"formula": "MgMoRu2", "space_group": "P4/mmm", "property": "electric field gradients and quadrupole couplings", "method": {"name": "r²SCAN", "program": "dft", "known_error": "In our tests on 74 crystals, 83 quadrupole couplings of various elements lay typically 10% from the measured ones, and within 25% four times in five, though small ones can be far off."}, "notes": ["The gradients are for atoms at rest. Vzz is the tensor's principal value of largest size. A coupling is the size of eQVzz/h, for the isotope's tabulated quadrupole moment Q (Stone, IAEA, INDC(NDS)-0833, 2021)."], "caution": "Some of these results are doubtful; see the notes after them.", "values": {"sites": {"Mg": {"Vzz_1e21_V_per_m2": 0.08, "asymmetry": 0.0, "Vzz_axis": "along c", "isotope": "25Mg", "quadrupole_coupling_size_MHz": 0.396, "highest_NQR_line_MHz": 0.119}, "Mo": {"Vzz_1e21_V_per_m2": 1.57, "asymmetry": 0.0, "isotope": "95Mo", "quadrupole_coupling_size_MHz": 0.837, "highest_NQR_line_MHz": 0.251}, "Ru": {"Vzz_1e21_V_per_m2": -1.44, "asymmetry": 0.0, "isotope": "101Ru", "quadrupole_coupling_size_MHz": 16.0, "highest_NQR_line_MHz": 4.79}}}, "structure": {"cell": {"a": 3.074, "c": 6.27}, "sites": [["Mg", "1a", 0, 0, 0], ["Mo", "1b", 0, 0, 0.5], ["Ru", "2h", 0.5, 0.5, 0.2644]], "relaxed_in": "r²SCAN", "starting_structure": "a calculated one from the Alexandria database"}, "ground_state": {"method": "r²SCAN", "program": "dft", "energy_above_hull_meV_per_atom": 32, "magnetic_order": "none"}, "notes_on_the_results": {"notes": ["At Mo and Ru, a coarser mesh of k-points may change the gradient by up to a quarter, or by 0.04 × 10²¹ V/m² where it is small.", "The remaining notes are on the crystal's structure and ground state.", "The crystal lies 32 meV per atom above another structure of this formula, one built by analogy with a form of MgWRu₂, in space group Fm-3m."]}, "run_times": {"this_property": ["r²SCAN single point with electric field gradients (4 atoms, 16,848 k-points): 13 s on 16 vCPUs (AMD EPYC).", "r²SCAN single point with electric field gradients (4 atoms, 6,498 k-points): 14 s on 4 vCPUs (AMD EPYC).", "Together these used 4.4 vCPU-minutes."]}}